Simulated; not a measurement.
{"subject": "Diffusion of one H adatom on bare CoSi₂(111), ending in a Si–Co–Si trilayer", "series": ["Adatoms on bare CoSi₂(111), ending in a Si–Co–Si trilayer, in which the adatom changes", "H adatoms on bare faces of compounds and semiconductors, in which the substrate changes"], "substrate": "The cell has Co₂₇Si₅₄ and one adatom, in 11.26 × 11.26 Å at 120°, and is 23.1 Å high. The slab was cut from the bulk crystal, with 3 Si–Co–Si trilayers. The lowest is held at the bulk's places. Its lattice constants are r²SCAN+rVV10's. The clean slab was relaxed in each semilocal method, also from one random shake, which found nothing lower by over 0.02 eV.", "method": {"r²SCAN+rVV10": "Plane-wave PAW in the DFT code, with a cutoff of 510 eV (the middle of a smooth one), 3 × 3 k-points centred on Γ, Gaussian smearing of 0.15 eV extrapolated to zero, and a dipole correction. Sites and saddles were run without spin, unless a test of each found a lower magnetic state. Each site and saddle is converged to 0.03 eV/Å on DFT's own forces, and each saddle's DFT curvature along its path is negative or nearly zero, unless a doubt says otherwise. Forces had an SCF tolerance of 1e-6 eV an atom, which is looser than the default. Each energy had the default, and the program's search for lower electronic states.", "rev-vdW-DF2": "Converged in the same way in the same cell, with a cutoff of 510 eV. Its points began at r²SCAN+rVV10's, and it had no search of its own for other sites or paths.", "RPBE": "Converged in the same way in the same cell, with a cutoff of 510 eV. Its points began at r²SCAN+rVV10's, and it had no search of its own for other sites or paths.", "search": "The learned potential PET-OMat-S v1.0.0, corrected to this case's 15 r²SCAN+rVV10 points, proposed the structures. From 7 unlike places it found 2 sites and traced 3 paths between sites. Exchange with the surface's atoms isn't covered. Every energy here is DFT's, but which sites a saddle joins, and the stability of each point in other directions, rest on that corrected potential.", "left_out": "The energies have no zero-point or thermal part, and no spin–orbit coupling. The cell is neutral, and the surface has no defects but those named."}, "known_errors": ["Against 87 measured barriers on flat faces, mostly of metals, r²SCAN+rVV10's median error is 26% (0.08 eV), more often too high than too low, which misses our mark of 20%. Between cases that share an adatom or a substrate and differ by over 0.1 eV, it has the right order in 169 of 186 pairs, with a mean error of 47% of the mean difference. The measurements have errors too, and those of different laboratories sometimes differ severalfold. Only 9 of them aren't on metals (Ge(001), Si(001), TiO2(110), graphene), and there the median error is 31% (0.09 eV), or 26% in PBEsol.", "Against 26 measured adsorption energies of metal atoms, nearly all on metals, r²SCAN+rVV10's median error is 26% (0.53 eV; always guessing the measured median gives 15%), and it binds too strongly in 21. That misses our mark of 10%.", "A harder search from other starts, begun on another potential, was made for 19 random cases of this sort (4 slower ones, on the less symmetric faces above all, had not ended, and may do worse). It changed 1 of 18 barriers by over 0.03 eV (+0.12 eV), and 3 more had a value in only one of the searches. Rearranged structures are only met by chance, and it met one over 0.1 eV below the usual search's lowest in 4 of those cases. In one its lowest site was 0.1 eV (3%) lower.", "Thicker or wider slabs of this sort weren't tried with an adatom."], "meanings": "An adsorption energy is from the clean slab and the free atom, and is negative where the atom binds. A barrier for hopping is the highest saddle on the lowest route that was found from the adatom's lowest site to a copy of it, less that site's energy. A structure counts as rearranged, and not as a site, if an atom of the slab has left its place, or if the adatom lies over 2 Å below where it would touch the slab from above (by covalent radii).", "energies_eV": {"barrier for hopping, in the easiest direction": {"r²SCAN+rVV10": 0.501, "rev-vdW-DF2": 0.505, "RPBE": 0.531}, "adsorption energy": {"r²SCAN+rVV10": -2.952, "rev-vdW-DF2": -2.891, "RPBE": -2.652}}, "agreement_between_methods": ["The barrier for hopping spans 0.030 eV among these 3 methods, or 6% of their mean size.", "The adsorption energy spans 0.300 eV among these 3 methods, or 11% of their mean size.", "They agree on the sign of each energy that more than one of them gives."], "rates_per_second": {"about": "At 25, 100, 250 and 400 °C, for crossing one copy of that saddle from the site that its barrier counts from, by transition-state theory with no tunnelling or recrossing. Every method takes r²SCAN+rVV10's prefactors, which treat the adatom alone, on a held slab, as a quantum harmonic oscillator. The prefactors haven't been checked against measurements, and an error of 0.1 eV in a barrier changes a rate 49-fold at 25 °C and 5.6-fold at 400 °C.", "hopping, in the easiest direction": {"prefactor": "1.7e13, 1.7e13, 1.8e13, 1.8e13 (from vibrations of 14.7, 27.4 and 46.8 THz at the site, and 15.1 and 60.9 THz across the saddle)", "r²SCAN+rVV10": "5.9e4, 2.9e6, 2.6e8, 3.3e9", "rev-vdW-DF2": "5.0e4, 2.6e6, 2.4e8, 3.0e9", "RPBE": "1.8e4, 1.2e6, 1.4e8, 1.9e9", "fastest_over_slowest": "3.2, 2.5, 1.9, 1.7"}}, "routes_in_r²SCAN+rVV10": {"barrier for hopping, in the easiest direction": "Routes of this height span the whole plane. On the corrected potential one of them has 3 moves, of 1.6, 1.6 and 1.2 Å, and advances by (-1.9, 3.3) Å."}, "sites_and_saddles_in_r²SCAN+rVV10": {"lowest site": {"nearest_neighbours_A": "1 Co at 1.59, 1 Si at 1.72", "height_over_the_clean_slab's_outermost_atom_A": 0.86, "most_displaced_atom_of_the_slab": "Co, by 0.11 Å", "adatom's_Bader_charge_e": -0.44, "adatom's_Hirshfeld_moment_muB": 0.0, "change_in_the_work_function_eV": -0.07, "atoms_around_the_adatom_A": "H 0.00 0.00 0.00; Co 0.00 -0.72 -1.42; Si 0.00 1.50 -0.85; Si 1.91 -1.83 -0.87; Si -1.91 -1.83 -0.87; Si 1.87 0.37 -2.33; Si -1.87 0.37 -2.33; Co 1.86 2.53 -1.53; Co -1.86 2.53 -1.53; Si 0.00 -2.86 -2.33; Si 0.00 -0.72 -3.79; Co 3.74 -0.71 -1.52; Co -3.74 -0.71 -1.52; Si 3.75 1.47 -0.87; Si -3.76 1.47 -0.87"}, "saddle of the hop": {"energy_over_the_lowest_site_eV": 0.501, "nearest_neighbours_A": "1 Si at 1.51", "height_over_the_clean_slab's_outermost_atom_A": 1.32, "most_displaced_atom_of_the_slab": "Co, by 0.07 Å", "adatom's_Bader_charge_e": -0.6, "adatom's_Hirshfeld_moment_muB": 0.0, "change_in_the_work_function_eV": -0.08, "adatom's_rough_share_of_the_motion_along_the_path": 0.89, "atoms_around_the_adatom_A": "H 0.00 0.00 0.00; Si 0.00 0.62 -1.38; Co 0.00 -1.63 -2.03; Co -1.88 1.69 -2.06; Co 1.88 1.69 -2.06; Si -1.86 -0.49 -2.78; Si 1.87 -0.49 -2.78; Si -1.90 -2.70 -1.36; Si 1.90 -2.70 -1.36; Si 0.00 2.79 -2.80; Si -3.75 0.60 -1.35; Si 3.75 0.60 -1.35"}, "other site 1": {"energy_over_the_lowest_site_eV": 0.457, "nearest_neighbours_A": "1 Si at 1.50", "height_over_the_clean_slab's_outermost_atom_A": 1.44, "most_displaced_atom_of_the_slab": "Co, by 0.10 Å", "adatom's_Bader_charge_e": -0.61, "adatom's_Hirshfeld_moment_muB": 0.0, "change_in_the_work_function_eV": -0.07, "atoms_around_the_adatom_A": "H 0.00 0.00 0.00; Si 0.00 0.00 -1.50; Co 0.00 -2.19 -2.21; Co -1.90 1.10 -2.21; Co 1.91 1.10 -2.21; Si -1.88 -1.08 -2.89; Si 1.88 -1.08 -2.89; Si 0.00 2.17 -2.89; Si -1.87 -3.26 -1.48; Si -3.76 0.01 -1.48; Si 1.88 -3.26 -1.48; Si -1.88 3.26 -1.48; Si 3.76 0.01 -1.48; Si 1.89 3.26 -1.48"}}, "clean_surface": {"work_function_eV": {"r²SCAN+rVV10": 5.36, "rev-vdW-DF2": 5.28, "RPBE": 5.04}}, "free_atom": {"moment_muB": {"r²SCAN+rVV10": 1.0, "rev-vdW-DF2": 1.0, "RPBE": 1.0}}, "run_times": ["r²SCAN+rVV10 relaxation of a clean slab (81 atoms): 831 s on 16 vCPUs (AMD EPYC).", "search for sites and paths on the learned potential PET-OMat-S v1.0.0 (82 atoms): 72 s on 8 vCPUs (Intel Xeon).", "r²SCAN+rVV10 single points that steer the search in the DFT code, 2 runs (82 atoms): 15 to 30 s each on one H100.", "search for sites and paths on the learned potential PET-OMat-S v1.0.0, corrected to the DFT points so far, 2 runs (82 atoms): 111 to 158 s each on 8 vCPUs (AMD EPYC, Intel Xeon).", "r²SCAN+rVV10 points that settle a minimum, and its search for lower states, in the DFT code, 2 runs (82 atoms): 36 to 44 s each on one H100.", "r²SCAN+rVV10 points that settle a saddle, and its search for lower states, in the DFT code (82 atoms): 40 s on one H100.", "r²SCAN+rVV10 single point of a clean slab, with the search for lower states, in the DFT code (81 atoms): 349 s on 16 vCPUs (AMD EPYC).", "r²SCAN+rVV10 states of a free atom in the DFT code (1 atoms): 43 s on 8 vCPUs (AMD EPYC).", "r²SCAN+rVV10 single points for the adatom's vibrations in the DFT code, 2 runs (82 atoms): 20 to 21 s each on one H100.", "rev-vdW-DF2 relaxation of a clean slab, 2 runs (81 atoms): 42 to 301 s each on 16 vCPUs (AMD EPYC).", "rev-vdW-DF2 single point of a clean slab, with the search for lower states, in the DFT code (81 atoms): 19 s on one H100.", "rev-vdW-DF2 states of a free atom in the DFT code (1 atoms): 23 s on 8 vCPUs (AMD EPYC).", "rev-vdW-DF2 points that settle a minimum, and its search for lower states, in the DFT code (82 atoms): 30 s on one H100.", "rev-vdW-DF2 points that settle a saddle, and its search for lower states, in the DFT code (82 atoms): 45 s on one H100.", "RPBE relaxation of a clean slab, 2 runs (81 atoms): 31 to 265 s each on 16 vCPUs (AMD EPYC, Intel Xeon).", "RPBE single point of a clean slab, with the search for lower states, in the DFT code (81 atoms): 18 s on one H100.", "RPBE states of a free atom in the DFT code (1 atoms): 10 s on 8 vCPUs (AMD EPYC).", "RPBE points that settle a minimum, and its search for lower states, in the DFT code (82 atoms): 26 s on one H100.", "RPBE points that settle a saddle, and its search for lower states, in the DFT code (82 atoms): 37 s on one H100."]}